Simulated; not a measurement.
{"formula": "ScFeGe3", "space_group": "Pbcm", "property": "electric field gradients and quadrupole couplings", "method": {"name": "r²SCAN", "program": "dft", "known_error": "In our tests on 74 crystals, none a known magnet or with a U, 83 quadrupole couplings lay typically 10% from the measured ones, but small ones can be far off, and in four salts with nearly degenerate d orbitals Fe's Mössbauer splittings were mostly 1.6 to 3 times too large."}, "notes": ["The gradients are for atoms at rest. Vzz is the tensor's principal value of largest size. A coupling is the size of eQVzz/h, for the isotope's tabulated quadrupole moment Q (Stone, IAEA, INDC(NDS)-0833, 2021). A site's number counts its element's sites in the structure's order.", "The remaining notes are on the crystal's structure and ground state.", "r²SCAN puts the magnetic metals Cr, Fe and Co too low in energy beside many of their compounds, so one that has been made can seem unstable, most of all where that element is among its competing phases.", "A non-collinear magnetic order, of which none was calculated, may be lower.", "r²SCAN can give a metal moments that are too large, or that the real one lacks, and can choose the wrong order."], "caution": "Some of these results are doubtful; see the notes after them.", "structure": {"cell": {"a": 11.65, "b": 5.398, "c": 5.338}, "sites": [["Sc", "4d", 0.1893, 0.0067, 0.25], ["Fe", "4c", 0.4037, 0.25, 0], ["Ge", "4c", 0.9998, 0.25, 0], ["Ge", "4d", 0.2727, 0.5106, 0.25], ["Ge", "4d", 0.4254, 0.8659, 0.25]], "relaxed_in": "r²SCAN", "starting_structure": "a calculated one from the Alexandria database"}, "values": {"sites": {"Sc": {"Vzz_1e21_V_per_m2": 0.87, "asymmetry": 0.79, "Vzz_axis": "along b", "isotope": "45Sc", "quadrupole_coupling_size_MHz": 4.65, "highest_NQR_line_MHz": 0.93}, "Fe": {"Vzz_1e21_V_per_m2": -2.66, "asymmetry": 0.92}, "Ge1": {"Vzz_1e21_V_per_m2": -13.6, "asymmetry": 0.04, "isotope": "73Ge", "quadrupole_coupling_size_MHz": 64.3, "highest_NQR_line_MHz": 10.7}, "Ge2": {"Vzz_1e21_V_per_m2": 8.01, "asymmetry": 0.51, "isotope": "73Ge", "quadrupole_coupling_size_MHz": 38.0, "highest_NQR_line_MHz": 6.19}, "Ge3": {"Vzz_1e21_V_per_m2": -10.3, "asymmetry": 0.01, "isotope": "73Ge", "quadrupole_coupling_size_MHz": 48.8, "highest_NQR_line_MHz": 8.13}}}, "ground_state": {"method": "r²SCAN", "program": "dft", "energy_above_hull_meV_per_atom": 121, "magnetic_order": "antiferromagnetic"}, "notes_on_the_results": {"notes": ["At Fe, Ge1, Ge2 and Ge3, a coarser mesh of k-points may change the gradient by up to a quarter, or by 0.04 × 10²¹ V/m² where it is small.", "The gradients are those of the magnetic state, whose order, uneven filling of the orbitals or slight distortion can give a site a gradient or an asymmetry that the structure's symmetry forbids. Where it makes a site's atoms differ, the largest is given. Vzz runs from +0.77 to +0.87 at Sc, from +7.37 to +8.01 at Ge2 and from −10.3 to −9.1 at Ge3. An NQR line leaves out the hyperfine field of that order, which would split it.", "Where the asymmetry is near 1, Vzz's sign and axis say little.", "The remaining notes are on the crystal's structure and ground state.", "In its magnetic order, a distortion strains the crystal by up to 0.3% and shifts atoms by up to 0.05 Å, which is averaged out in the structure that is given."]}, "run_times": {"this_property": ["r²SCAN single point with electric field gradients, 2 runs (40 atoms, spin-polarised): 44 s (84 k-points) and 89 s (168 k-points) on 16 vCPUs (AMD EPYC)."]}}